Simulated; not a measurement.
{"formula": "Pd8AlBi2", "space_group": "C2/m", "property": "relaxed structure and formation energy", "method": {"name": "r²SCAN", "program": "dft", "known_error": "On alloys and other crystals with few anions or none in our tests, it missed measured formation enthalpies by 0.05 eV per atom and volumes by 1.5% on average. Its competing phases and elements may have used any of our builds. Put on one zero, their energies agreed within 0.13 meV per atom in nine of ten, but about one magnetic run in fifty ended in another state."}, "notes": ["A learned potential took the relaxation's first steps, and DFT finished it. No distortion of lower symmetry was looked for, except any that an order of spins or orbitals brings, so the crystal may be unstable against one.", "The values with spin–orbit coupling rest on a further run, with no atom moved. All the others leave it out. In our tests on four compounds of Pb, formation energies lay 0.12 eV per atom below measured enthalpies on average without the coupling, and 0.03 below with it.", "The hull is built from a list of measured and predicted phases of these elements, in the same method. Most of those were relaxed by a learned potential and then loosely by DFT, which in a few left the potential's cell as it was.", "In our tests the cohesive energies of 22 transition metals missed by 0.4 eV per atom on average, and a compound carries its elements' errors in proportion.", "Without spin–orbit coupling, which lowers free atoms of Tl, Pb, Bi and Po, the cohesive energy is too high.", "The states at the Fermi level are averaged over about 0.1 eV.", "A label such as Pd1 counts that element's sites, in the structure's order.", "The formation energy is relative to fcc Pd (ferromagnetic in r²SCAN, unlike the real metal; the moments lower that metal by about 10 meV per Pd atom), fcc Al and rhombohedral Bi.", "Our list of phases has no other structure of this formula, so none was compared."], "structure": {"cell": {"a": 14.837, "b": 4.22, "c": 6.195, "beta": 106.42}, "sites": [["Pd", "4i", 0.0806, 0, 0.4307], ["Pd", "4i", 0.1628, 0, 0.9261], ["Pd", "4i", 0.3446, 0, 0.7913], ["Pd", "4i", 0.4713, 0, 0.2233], ["Al", "2a", 0, 0, 0], ["Bi", "4i", 0.3043, 0, 0.3326]], "relaxed_in": "r²SCAN", "before_relaxation": {"source": "a calculated one from the Alexandria database", "space_group": "C2/m", "cell": {"a": 14.945, "b": 4.296, "c": 6.149, "beta": 105.16}, "sites": [["Pd", "4i", 0.0815, 0, 0.4308], ["Pd", "4i", 0.1615, 0, 0.9219], ["Pd", "4i", 0.3466, 0, 0.7971], ["Pd", "4i", 0.4711, 0, 0.2329], ["Al", "2a", 0, 0, 0], ["Bi", "4i", 0.3, 0, 0.3318]]}}, "values": {"formation_energy_eV_per_atom": -0.36, "energy_above_hull_meV_per_atom": 41, "cohesive_energy_eV_per_atom": 4.08, "band_gap_eV": 0.0, "states_at_fermi_level_per_eV_per_atom": 0.35, "unenhanced_sommerfeld_coefficient_mJ_per_K2_per_mol_of_atoms": 0.82, "density_g_per_cm3": 11.57, "volume_Å3_per_atom": 16.91, "magnetic_order": "none", "formation_energy_with_spin_orbit_eV_per_atom": -0.323, "band_gap_with_spin_orbit_eV": 0.0, "states_at_fermi_level_with_spin_orbit_per_eV_per_atom": 0.36, "dimensions_of_bonding": 3, "is_polar": false, "nearest_neighbours_Å": {"Pd–Al": 2.58, "Pd–Bi": 2.73}, "neighbours": {"Pd1": "1 Al at 2.60 Å, 8 Pd at 2.75 to 3.25 Å and 3 Bi (2 at 2.85 and 1 at 3.54 Å)", "Pd2": "1 Al at 2.58 Å, 8 Pd at 2.76 to 3.26 Å and 3 Bi (2 at 2.77 and 1 at 2.79 Å)", "Pd3": "3 Bi (1 at 2.73 and 2 at 2.99 Å), 7 Pd at 2.76 to 3.04 Å and 2 Al at 3.12 Å", "Pd4": "2 Al at 2.62 Å, 1 Bi at 2.75 Å and 10 Pd at 2.75 to 3.29 Å", "Al": "12 Pd (8 at 2.58 to 2.62 and 4 at 3.12 Å) [distorted cuboctahedron]", "Bi": "12 Pd (9 at 2.73 to 2.99 and 3 at 3.54 to 3.67 Å)"}, "shortest_distances_of_other_pairs_Å": {"Bi–Bi": 3.64}, "lowest_mixture_of_other_formulas": [{"formula": "Pd5Bi2", "space_group": "C2/m", "share_of_atoms": 0.382, "formation_energy_eV_per_atom": -0.256, "structure_is_from": "the Materials Project"}, {"formula": "Pd13Al5", "space_group": "C2/m", "share_of_atoms": 0.327, "formation_energy_eV_per_atom": -0.714, "structure_is_by_analogy": true}, {"formula": "Pd3Bi", "space_group": "Pmma", "share_of_atoms": 0.291, "formation_energy_eV_per_atom": -0.239, "structure_is_from": "the Materials Project"}], "energy_above_that_mixture_meV_per_atom": 41}, "notes_on_the_results": {"notes": ["No lower state came from starting with parallel spins."]}, "run_times": {"relaxation_and_ground_state": ["The learned potential PET-MAD, first guess at the structure, which DFT may not use (11 atoms): 9 s on 4 vCPUs (Intel Xeon).", "r²SCAN single point, 2 runs (11 atoms): 18 s (200 k-points, light settings) and 20 s (64 k-points, spin-polarised) on 4 vCPUs (Intel Xeon).", "r²SCAN single point, 3 runs (11 atoms): from 9 s (512 k-points) to 14 s (200 k-points, spin-polarised, light settings) on 16 vCPUs, summing to 36 s.", "r²SCAN relaxation (11 atoms, 200 k-points, 6 steps): 23 s on 16 vCPUs (Intel Xeon).", "r²SCAN single point with band energies (11 atoms, 240 k-points, bands at 348 k-points): 14 s on 16 vCPUs (Intel Xeon).", "r²SCAN single point with density of states (11 atoms, 135 k-points, 1,080-point k-mesh for the density of states): 11 s on 16 vCPUs (Intel Xeon).", "r²SCAN+SOC single point with density of states (11 atoms, 135 k-points, 1,080-point k-mesh for the density of states): 85 s on 16 vCPUs (Intel Xeon).", "Together these used 48 vCPU-minutes."]}}